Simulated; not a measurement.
{"formula": "Ca3BN3", "space_group": "P4/mmm", "property": "vacancy", "of": {"defect": "N vacancy", "site": ["N", "1c", 0.5, 0.5, 0], "charge": 0}, "method": {"name": "r²SCAN supercell, relaxed in a fixed cell", "program": "dft", "known_error": "In 25 pure metals the vacancy's energy was 0.3 eV from the measured one on average and up to 1.1 eV off, and five vacancies other than O's in compounds with a gap were 0.2 to 1.1 eV too low; no alloy or metallic compound was checked, and of magnetic compounds only two oxides, whose O vacancies were 0.3 and 0.9 eV too high."}, "notes": ["It is in a supercell of 70 atoms that repeats every 11.2 Å.", "In the compound the chemical potential of N is at most its element's, and wherever it is lower, the vacancy costs less by as much.", "This functional tends to spread electrons that may really be localised, with a distortion and a deep level, and no starting structure was made to localise a single one.", "Only the neutral defect was calculated, though in a crystal with a gap a charged one may cost less.", "An element's sites are numbered in the order in which the structure lists them."], "caution": "Some of these results are doubtful; see the notes after them.", "values": {"formation_energy_with_its_atom_put_in_its_element_eV": 3.04, "the_same_with_no_atom_moved_eV": 3.67, "element_as": "N₂ molecules", "change_of_net_moment_muB": null}, "structure": {"cell": {"a": 3.548, "c": 8.108}, "sites": [["Ca", "1a", 0, 0, 0], ["Ca", "2h", 0.5, 0.5, 0.2771], ["B", "1b", 0, 0, 0.5], ["N", "1c", 0.5, 0.5, 0], ["N", "2g", 0, 0, 0.334]], "relaxed_in": "r²SCAN", "starting_structure": "a measured one from the Crystallography Open Database"}, "ground_state": {"method": "r²SCAN", "program": "dft", "energy_above_hull_meV_per_atom": 0, "magnetic_order": "none"}, "notes_on_the_results": {"notes": ["Of the sites that DFT relaxed, the cheapest is N1.", "Relaxing moves the nearest atoms: 6 Ca by 0.11 Å outwards on average.", "It has no moment in this cell, where both spins share an odd number of electrons equally, though a lone vacancy would have at least one unpaired. The crystal's gap in r²SCAN is 0.88 eV, and the vacancy leaves 2.0 electrons in it, about 0.5 eV above the valence band, and 1.0 electrons in the conduction band or near it. Electrons or holes crowd the band of so small a cell, and an estimate of that, 0.41 eV, has been taken off the energy. Even so, the vacancy's energy can lie 0.5 eV from a lone one's.", "A learned potential (PET-OMat) gave DFT its first guess, and found no other low minimum by pushing the atoms around this vacancy. A further site was relaxed only with that potential, which puts N2 higher, though it can misrank them.", "The remaining notes are on the crystal's structure and ground state.", "At its size, the gap in r²SCAN is typically 20 to 40% too narrow, by our tests, and can be under half the real one."]}, "run_times": {"this_property": ["The learned potential PET-OMat, relaxations of a supercell with a vacancy (69 atoms, 2 defect positions): 66 s on 16 vCPUs (AMD EPYC).", "r²SCAN relaxation in a fixed cell, 2 runs (2×2×2 k-mesh, 5 steps): 35 s (69 atoms) and 3.2 min (70 atoms) on 4 vCPUs (AMD EPYC).", "r²SCAN single point, 5 runs: from 3 s (7 atoms, 80 k-points) to 62 s (69 atoms, 2×2×2 k-mesh, spin-polarised) on 4 vCPUs, summing to 2.1 min.", "r²SCAN single point (69 atoms, 4×4×4 k-mesh): 31 s on 16 vCPUs (AMD EPYC).", "Together these used 49 vCPU-minutes.", "Its runs, timed or not, include those on the perfect crystal, but not any shared ones behind its element's energy."]}}